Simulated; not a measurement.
{"material": "amorphous Al₇₄B₂₆ oxide", "nominal_atomic_percent": {"Al": 29.6, "B": 10.4, "O": 60.0}, "how_its_cells_were_made": "The learned potential PET-MAD-S 1.6 cooled 6 melts of about 100 atoms (starting temperature 3400 to 3700 K) at 93 to 100 K/ps, with its pressure corrected to DFT's, to 45% of their starting temperature, and then to 300 K in a few ps. VASP, in r²SCAN+rVV10 without spin, then relaxed each glass's atoms and volume at 0 K. Springs kept the hot anions from pairing. So fast a quench leaves more disorder than a real glass has, and the composition may really crystallise or unmix.", "cell": "Number 4 of 6. One cell's values scatter about the glass's.", "atoms_in_the_cell": {"Al": 29, "B": 11, "O": 60}, "structure": {"method": "A learned potential's quench, last relaxed in r²SCAN+rVV10 by our DFT code.", "cubic_cell_side_angstrom": 10.002, "positions_angstrom": {"Al": [[2.95, 8.08, 8.08], [0.74, 6.32, 7.22], [4.63, 3.42, 5.73], [6.9, 6.11, 2.04], [1.33, 0.59, 7.52], [3.99, 5.01, 1.27], [6.72, 8.3, 4.96], [3.38, 5.18, 8.35], [1.94, 7.51, 5.06], [9.63, 6.45, 3.91], [5.12, 2.03, 0.8], [0.6, 8.58, 9.76], [8.74, 3.0, 5.76], [2.07, 4.82, 4.15], [6.74, 1.3, 5.08], [8.18, 7.03, 9.1], [8.08, 2.03, 8.2], [5.54, 7.24, 0.22], [6.32, 4.49, 9.44], [6.98, 3.1, 3.08], [6.94, 5.57, 4.9], [1.66, 3.41, 6.73], [1.27, 1.3, 4.56], [0.87, 9.2, 2.52], [9.93, 4.1, 1.69], [6.02, 9.0, 7.63], [3.96, 9.97, 5.91], [5.54, 6.09, 7.26], [3.89, 2.06, 8.05]], "B": [[3.18, 8.57, 0.89], [8.32, 4.82, 7.33], [7.73, 2.45, 0.78], [0.02, 1.44, 0.83], [8.7, 9.72, 8.02], [3.25, 0.49, 2.31], [2.93, 2.85, 2.77], [4.16, 7.34, 4.34], [1.38, 5.78, 9.9], [8.78, 9.76, 3.56], [8.36, 7.85, 1.7]], "O": [[7.08, 2.85, 9.5], [9.1, 7.82, 0.45], [9.56, 0.81, 7.76], [7.68, 9.77, 4.34], [8.99, 3.55, 7.66], [8.23, 3.51, 1.64], [4.27, 3.75, 7.76], [0.47, 2.54, 5.69], [3.7, 1.83, 2.11], [9.05, 6.02, 7.78], [4.3, 1.71, 6.36], [3.54, 8.49, 4.87], [6.65, 1.87, 1.69], [0.84, 5.93, 5.35], [5.49, 7.28, 4.12], [1.62, 7.82, 6.76], [1.98, 2.6, 3.64], [3.15, 6.38, 4.17], [4.22, 9.24, 7.52], [5.61, 2.57, 4.33], [7.39, 2.07, 6.54], [2.28, 0.2, 3.17], [3.2, 4.19, 2.63], [6.35, 7.56, 6.58], [5.05, 5.75, 9.09], [7.27, 5.76, 0.27], [8.11, 2.36, 4.2], [9.95, 0.42, 3.79], [7.39, 0.13, 8.08], [5.08, 3.78, 0.69], [6.56, 7.91, 8.96], [0.51, 4.9, 3.19], [3.85, 7.97, 9.86], [6.97, 4.99, 7.83], [0.66, 2.53, 1.3], [9.21, 8.51, 8.24], [0.32, 5.22, 0.43], [8.65, 6.56, 2.39], [1.89, 8.24, 1.24], [6.91, 7.89, 1.6], [2.1, 2.13, 7.92], [5.48, 5.03, 5.76], [8.02, 7.01, 4.73], [8.74, 1.54, 0.26], [1.31, 6.92, 9.07], [4.59, 1.3, 9.39], [5.78, 9.82, 5.62], [1.82, 9.41, 8.71], [8.25, 4.71, 5.8], [5.04, 6.3, 1.66], [2.06, 0.38, 5.88], [0.55, 0.17, 0.89], [0.8, 7.87, 3.76], [2.88, 3.93, 5.49], [3.76, 6.6, 7.34], [6.77, 4.85, 3.3], [8.94, 8.98, 2.45], [2.7, 5.27, 0.07], [3.89, 9.57, 1.56], [1.69, 4.86, 7.69]]}}, "density": {"method": "The volume that VASP's r²SCAN+rVV10 gave after the learned potential's quench.", "known_error": "It was 4% from the measured density (root mean square) in 45 oxide glasses and dense films.", "g_per_cm3": 3.09}, "thermal_conductivity": {"method": "Calculated by the harmonic theory of Allen and Feldman, in r²SCAN+rVV10 without spin, by our plane-wave PAW DFT code. That relaxed the cell's atoms again at its volume, to 0.003 eV/Å, and found its force constants by perturbation theory, at 500 eV and Γ. They were interpolated to 4×4×4 wavevectors, with the long-ranged forces of the Born charges. A mode's diffusivity sums its couplings to the others by the heat flux, and we gave that sum's delta function a Gaussian's standard deviation of 1.7 meV, which is four spacings of the lower half of the modes. The modes have Bose–Einstein statistics, and the structure is frozen at every temperature. Anharmonicity, the long free paths of sound waves, any electrons' heat and a film's interfaces are left out.", "known_error": "It usually reads low, and it failed its check on films. For about 55 bulk oxide glasses at room temperature, it gave a median 0.8 of the measured value, and 0.65 to 1.1 for eight in ten. About a quarter of those were measured as diffusivities, which we multiplied by our own heat capacities. For 19 oxide and nitride films the median was 0.8 too, but that range was 0.5 to 1.6, and it predicted the changes between one laboratory's films no better than assuming none. In–Zn and In–Ga–Zn oxides read 0.45 to 0.75, and no oxide of Hf or Zr could be checked. Other temperatures are nearly unchecked, and the cold values can be much lower still, as Si₃N₄'s was at 100 K.", "cautions": ["Some of these results are doubtful; see the notes after them."], "at_300_k_w_per_m_k": 1.32, "along_x_y_and_z_at_300_k_w_per_m_k": [1.34, 1.35, 1.28], "by_temperature_w_per_m_k": {"100 K": 0.49, "150 K": 0.784, "200 K": 1.02, "250 K": 1.19, "300 K": 1.32, "400 K": 1.49, "500 K": 1.59, "600 K": 1.65}, "notes_on_the_results": {"cautions": ["In this cell, halving or doubling the Gaussian changes the value at 100 K by 11%."]}}, "dielectric_response": {"method": "Perturbation theory in r²SCAN+rVV10 by our DFT code, on a shifted 2×2×2 mesh, with the ions' part from the harmonic modes at Γ. One soft mode can dominate that part in a cell.", "known_error": "These weren't themselves checked against measurements. In 356 oxide cells both constants were a median 2% above those of a method in VASP, whose static constant erred by about 25% against measured oxides. That one was 1.6 to 1.8 times too high for five of nine films with much La or Zr, and only 0.4 to 0.6 of the four highest measured constants, those of Nb₂O₅, SrTa₂O₆, LaLuO₃ and a bismuth borate.", "electronic_dielectric_constant": 2.77, "static_dielectric_constant": 7.77, "mean_born_charges_e": {"Al": 2.84, "B": 2.24, "O": -1.78}}, "run_times": ["r²SCAN+rVV10 relaxation, perturbation theory with a field and Allen–Feldman sums in our DFT code (100 atoms): 298 s on 16 vCPUs (AMD EPYC)."]}